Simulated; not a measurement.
{"formula": "CdSnF6", "space_group": "R-3", "property": "point defect", "of": {"defect": "interstitial Cd"}, "method": {"name": "DD-RSH-CAM supercell at one k-point, with the atoms held where r²SCAN left them after a search in PBEsol, and corrected for its size", "program": "VASP 6.6.1, with our DFT code for the band gap and the permittivities, and pydefect 0.10.1 for the correction"}, "notes": ["Charges from +2 to 0 were calculated, in a supercell of 48 atoms whose images lie 9.5 Å apart. There, at one mean-value k-point, away from Γ, VASP relaxed seven defect structures with PBEsol, and then, with r²SCAN, the best at each charge that the defect held. A relaxation stops, often at its first step in the second functional, once it is predicted to gain under 4 meV more in the first or 8 meV in the second, and that gain is counted. One that runs out of steps may have up to 50 meV left. The size correction (after Kumagai and Oba) uses a static permittivity of 5.4 to 6.0 by axis.", "VASP then ran DD-RSH-CAM on three of the defect's structures and on the perfect cell, with the atoms held. Those are the states that were stable in r²SCAN or might become so, and the hybrid hasn't tested any other charge. The valence-band top is the perfect cell's highest level, moved by r²SCAN's step from its k-point to the true top, and the gap of 10.3 eV is DD-RSH-CAM's by our DFT code. These values leave out spin–orbit coupling, which hardly changes the ground state's gap. DD-RSH-CAM's share of exact exchange falls from 100% at short range to 45% at long range, which is the inverse of the crystal's electronic permittivity, and is half way between at 0.3 Å.", "Each charge's spin was chosen at a k-point that splits degenerate levels, and in PBEsol unless another came close there, so a higher one may be the true one. Only its likeliest places were calculated, so a lower one may have been missed. Only the nearest neighbours are listed, so longer bonds may be left out.", "In our tests on seven alkali halides, DD-RSH-CAM's gap was within 0.45 eV of the measured one in five, and 0.8 and 1.3 eV too wide in the two fluorides. So this gap may be too wide, and levels may lie nearer one edge or both than is given.", "The remaining notes are on the crystal's structure and ground state.", "The gap of a halide in r²SCAN is typically 25 to 35% too narrow, by our tests."], "caution": "Some of these results are doubtful; see the notes after them.", "structure": {"cell": {"a": 5.287, "c": 14.849}, "sites": [["Cd", "3a", 0, 0, 0], ["Sn", "3b", 0, 0, 0.5], ["F", "18f", 0.0158, 0.3109, 0.5775]], "relaxed_in": "r²SCAN", "starting_structure": "a calculated one from the Materials Project"}, "values": {"host_band_gap_eV": 10.35, "stable_charges": [2, 1, 0], "further_charges_may_be_stable": true, "transition_levels": [{"charges": "+2/+1", "above_valence_band_eV": 8.77, "below_conduction_band_eV": 1.57}, {"charges": "+1/0", "above_valence_band_eV": null, "below_conduction_band_eV": null}]}, "ground_state": {"method": "r²SCAN", "program": "our DFT code", "energy_above_hull_meV_per_atom": 0, "magnetic_order": "none"}, "notes_on_the_results": {"notes": ["As the Fermi level rises through the gap, the defect's charge goes from +2 to +1, then 0. (+2/+1) lies 8.77 eV above the valence-band top and 1.57 eV below the conduction-band bottom. (+1/0) isn't settled: at a charge of 0, a further electron may well be held like the one before it, but this method can't show by how much. It isn't known whether the defect can turn negative.", "Counting from the valence-band top, the study from r²SCAN's energies, in HSE06's gap of 6.3 eV, has (+2/+1) at 4.34 eV; (+1/0) not settled. That puts (+2/+1) 1.92 eV below HSE06's conduction-band bottom. That study's energy at a charge of +1 isn't plain r²SCAN's, whose self-interaction tends to spread a carrier. The trapped electron's energy is taken from its orbital, as calculated in the same structure without that carrier. Not all of that study's levels are settled.", "At a charge of +2, it has 6 F at 2.17 to 2.49 Å. At a charge of +1, with one unpaired electron and 55% of the atoms' spin on one Sn, it has 6 F at 2.20 to 2.34 Å.", "At a charge of +1, DD-RSH-CAM leaves a force of 0.8 eV/Å, net of any in the perfect cell, on an atom, so that state might gain up to some tenths of an eV by relaxing. With self-interaction taken out, the study in r²SCAN traps an electron 1.92 eV from the conduction-band bottom, at a charge of +1. Methods can differ by half an eV or more on such a carrier, even on one structure."], "on_the_method": {"known_error": "This sort of defect wasn't checked systematically, but donors' levels deeper than 0.1 eV were 0.4 eV from measured ones on average, and anion vacancies' 0.2 eV."}}, "run_times": {"this_property": ["Our DFT code, r²SCAN DFPT permittivity and Born charges with their ground state (8 atoms, 98 k-points, further k-points of its own for the field's response): 8 s on 16 vCPUs (Intel Xeon).", "Our DFT code, RPA@r²SCAN dielectric matrix at one q-point with its ground state (8 atoms, 4 k-points, 1,076 empty bands, 150 eV screening cutoff): 7 s on 16 vCPUs (AMD EPYC).", "Our DFT code, DD-RSH-CAM single point (8 atoms, 50 k-points): 11 s on 16 vCPUs (AMD EPYC).", "Our DFT code, DD-RSH-CAM's screened stand-in single point with band energies (8 atoms, 50 k-points, bands at 1 k-point): 21 s on 16 vCPUs (AMD EPYC).", "Our DFT code, r²SCAN single point (8 atoms, 98 k-points): 4 s on 4 vCPUs (AMD EPYC 9R45).", "Our DFT code, HSE06 single point with band energies (8 atoms, 50 k-points, bands at 1 k-point): 19 s on 16 vCPUs (AMD EPYC).", "Our DFT code, r²SCAN single point with band energies (8 atoms, 196 k-points, bands at 4 k-points): 7 s on 4 vCPUs (Intel Xeon).", "Our DFT code, r²SCAN DFPT Γ-point phonons, permittivity and Born charges with their ground state (8 atoms, 98 k-points, further k-points of its own for the field's response): 18 s on 16 vCPUs (AMD EPYC).", "pydefect, finite-size charge corrections, 17 runs: 2 to 3 s each on 4 vCPUs (AMD EPYC), summing to 45 s.", "Its runs, timed or not, include those on the perfect crystal, and the semilocal search for the defect's structures."]}}